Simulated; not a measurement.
{"formula": "SrLa4P5", "space_group": "Immm", "property": "orbital make-up of the electronic states", "method": {"name": "r²SCAN+rVV10, with Löwdin's projections of the states", "program": "our DFT code", "known_error": "In our tests on 61 crystals, our DFT code and VASP agreed within 0.05 eV on a centre and 1 point on a share nine times in ten, but another choice of orbitals often changes a share by 10 to 60% of itself, and typically moves a centre by 0.1 eV, or by 0.3 for an early metal's d and 0.7 for a metal's p."}, "notes": ["Our DFT code projects the states on free atoms' orbitals, made orthogonal by Löwdin's method, and our own script averages over energy, so counts and shares are approximate.", "A shell's centre is the mean energy of the middle 80% of its filled states, over all its element's atoms, and its marks are the means around their 10% and 90% points. Its count includes its share of the bonds, so a formally empty shell has one too.", "Energies are from the Fermi level, and states are counted down to −12 eV, or −17 for La 5d and P 3p. A shell may have gaps between its marks, so its centre is a mean and needn't be a level. Weight in a distant band can pull a mark far out, and the centre too.", "Densities of states are of both spins, and are converged to about 5%, except beside narrow peaks and in dips. Those at the Fermi level are averaged over about 0.1 eV, so beside a steep edge they take in its tail.", "The rest of the states lies in shells that aren't named, such as most elements' outer s, or in no orbital, as between the atoms. Most metals' empty p shells aren't projected on, so their neighbours' counts and shares take in part of that weight.", "The empty d shell of Sr is projected on for the shares, and not for the counts.", "The d shells of Sr and La are wide enough to take in part of the neighbours' states, so their weight in the filled states and at the Fermi level can be too high.", "The f shell of La is empty in the free atom, so its count is mixed in from other states, and its weight in the filled states and at the Fermi level depends much on the projection."], "structure": {"cell": {"a": 4.292, "b": 6.06, "c": 21.496}, "sites": [["Sr", "2a", 0, 0, 0], ["La", "4i", 0, 0, 0.2002], ["La", "4i", 0, 0, 0.4014], ["P", "2d", 0.5, 0, 0.5], ["P", "4j", 0.5, 0, 0.1062], ["P", "4j", 0.5, 0, 0.3015]], "relaxed_in": "r²SCAN+rVV10", "starting_structure": "a calculated one from the Alexandria database"}, "values": {"filled_shells": {"La 5d": {"electrons_per_atom": 1.9, "centre_eV": null, "lower_mark_eV": null, "upper_mark_eV": -0.5}, "La 4f": {"electrons_per_atom": 0.2, "centre_eV": -0.74, "lower_mark_eV": -4.1, "upper_mark_eV": -0.1}, "P 3p": {"electrons_per_atom": 4.1, "centre_eV": -1.04, "lower_mark_eV": -2.5, "upper_mark_eV": -0.3}}, "states_at_the_fermi_level_per_eV_per_atom": 0.67, "mean_states_per_eV_per_atom_in_ranges_from_the_fermi_level": {"−1.5 to 0 eV": 1.44, "−0.3 to 0 eV": 0.93, "0 to 0.3 eV": 0.32, "0 to 1.5 eV": 0.12}, "shares_at_the_fermi_level_percent": {"P 3p": 75, "La 5d": 10, "La 4f": 8, "Sr 4d": 3, "the rest": 3}, "states_at_the_fermi_level_per_eV_per_atom_of_its_element": {"Sr 4d": 0.23, "La 5d": 0.16, "La 4f": 0.13, "P 3p": 1.01}}, "ground_state": {"method": "r²SCAN+rVV10", "program": "our DFT code", "energy_above_hull_meV_per_atom": 77, "magnetic_order": "none"}, "repeats": [{"of": "the analysis of the shells", "report": ["Where the record gives no value, any figure that this repeat has for it isn't a value either.", "Our own script projected VASP's r²SCAN+rVV10 states of our DFT code's structure on free atoms' orbitals, made orthogonal by Löwdin's method, so counts and shares are approximate.", "Filled states per atom, of the shells that this analysis covers, with their centre, and in brackets their mean energies around the 10% and the 90% mark: La 5d, 2.0 electrons at −1.93 eV (−8.44 to −0.47); La 4f, 0.2 electrons at −0.75 eV (−4.37 to −0.10); P 3p, 4.0 electrons at −1.04 eV (−2.47 to −0.28).", "Energies are from the Fermi level, and states are counted down to −12 eV, or −17 for La 5d and P 3p. A shell may have gaps between its marks, and a little weight in a distant band can pull either one far out. The d shell of La is wide enough to take in part of its neighbours' states, so its count can be too high. The f shell of La is empty in the free atom, so what is counted in it is mixed in from other states, and depends much on the projection."]}, {"of": "the analysis of the Fermi level", "report": ["Where the record gives no value, any figure that this repeat has for it isn't a value either.", "Our own script projected VASP's r²SCAN+rVV10 states of our DFT code's structure on free atoms' orbitals, made orthogonal by Löwdin's method, so counts and shares are approximate.", "States at the Fermi level, per eV and per atom of each element: Sr 4d 0.236, La 5d 0.165, La 4f 0.144 and P 3p 1.014. So the states there are 3% Sr 4d, 10% La 5d, 9% La 4f, 75% P 3p and 3% in other orbitals. The d shells of Sr and La are wide enough to take in part of their neighbours' states, so their shares can be too high. The f shell of La is empty in the free atom, so its share depends much on the projection.", "All the states, of both spins, per eV and atom: 0.676 at the Fermi level. Below it they average 0.930 over 0.3 eV and 1.444 over 1.5 eV, and above it 0.317 and 0.119.", "Within 1.5 eV of the Fermi level, and averaged over about 0.1 eV, that density is highest (2.16) at −0.85 eV, and stays above half of that from −1.38 to −0.28 eV. Unaveraged, it is under 0.002, as in a gap or a very light band, from about +0.40 to +0.80 eV."]}], "notes_on_the_results": {"notes": ["Part of La 5d lies far down, among the s bands, which pull its lower mark down to −8.3 eV, and can pull its centre too, which comes out at −1.91 eV, so neither is given as a value.", "Within 1.5 eV of the Fermi level the density of states, per eV and atom and averaged over about 0.1 eV, is highest (2.16) at −0.85 eV. It stays above half of that from −1.38 to −0.28 eV. Unaveraged, it is under 0.002, as in a gap or a very light band, from about +0.44 to +0.79 eV."]}, "run_times": {"this_property": ["Our DFT code, r²SCAN+rVV10 single point with density of states, 2 runs (10 atoms, 9×9×9 k-mesh, 16×16×16 k-mesh for the density of states): 68 to 69 s each on 16 vCPUs (AMD EPYC).", "Of these, the runs added for the analysis of the shells (methods run: r²SCAN+rVV10) used 18 vCPU-minutes.", "Of these, the runs added for the analysis of the Fermi level (methods run: r²SCAN+rVV10) used 18 vCPU-minutes.", "A calculation may also rest on runs that weren't added for it."]}}